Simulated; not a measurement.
{"formula": "In2S3", "space_group": "Cc", "property": "surface energy and band edges", "of": {"face": "(0 1 0)", "termination": "InS2, with InS at 1.88 Å beneath it as cut"}, "method": {"name": "r²SCAN+rVV10 on a slab, with HSE06 for the band edges that are marked so", "program": "dft", "known_error": "In our tests on ten faces, ionisation energies were on average 0.4 eV off in HSE06 and 0.8 in r²SCAN, and up to 1.1 and 1.7 too low (MgO), and seven faces' affinities 0.3 and 0.4 eV off on average, and up to 0.9 and 1.2; the surface energy is untested."}, "notes": ["The cut breaks 4.5 In–S (2.50 Å) bonds per nm², for the two new faces together.", "The slab is bare and stoichiometric. A learned potential (PET-OMat) chose its cut and starting positions, from which r²SCAN+rVV10 relaxed it, with its middle held. A reconstruction may have been missed.", "The remaining notes are on the crystal's structure and ground state.", "The gap in r²SCAN+rVV10 is typically 20 to 30% too narrow, by our tests."], "structure": {"cell": {"a": 6.851, "b": 11.776, "c": 6.816, "beta": 109.52}, "sites": [["In", "4a", 0, 0.083, 0], ["In", "4a", 0.0281, 0.2594, 0.5038], ["S", "4a", 0.1298, 0.4236, 0.354], ["S", "4a", 0.1426, 0.2602, 0.8926], ["S", "4a", 0.167, 0.0824, 0.3885]], "relaxed_in": "r²SCAN+rVV10", "starting_structure": "a calculated one from the Alexandria database", "slab": {"atoms": 40, "thickness_A": 23.6, "surface_cell": {"a": 6.82, "b": 6.85, "gamma": 109.5}}}, "values": {"surface_energy_J_per_m2": 0.55, "ionisation_energy_eV": 6.02, "electron_affinity_eV": 4.5, "ionisation_energy_hse06_eV": 6.4, "electron_affinity_hse06_eV": 4.27, "gap_at_face_eV": 1.52, "tensile_surface_stress_averaged_over_directions_N_per_m": -0.3, "outer_atoms_move_out_from_slab_middle_A": {"S": {"least": -0.04, "greatest": 0.11}, "In": -0.37}}, "ground_state": {"method": "r²SCAN+rVV10", "program": "dft", "energy_above_hull_meV_per_atom": 67, "magnetic_order": "none"}, "notes_on_the_results": {"notes": ["The remaining notes are on the crystal's structure and ground state.", "The crystal lies 67 meV per atom above another structure of this formula, a measured one (COD 4000813) in space group I4_1/amd."]}, "run_times": {"this_property": ["The learned potential PET-OMat, first guess at the structure, which DFT may not use (10 atoms): 7 s on 4 vCPUs (AMD EPYC).", "The learned potential PET-OMat, screening and relaxations of candidate slabs, 4 runs (at most 128 atoms): from 48 s (1 face) to 10 min (14 faces) on 16 vCPUs, summing to 15 min.", "r²SCAN+rVV10 single point, 24 runs: from 9 s (10 atoms, 150 k-points) to 5.4 min (100 atoms, 28 k-points, cell with vacuum) on 16 vCPUs, summing to 31 min.", "r²SCAN+rVV10 single point, 6 runs: from 8 s (10 atoms, 54 k-points) to 26 s (20 atoms, 30 k-points) on 4 vCPUs (AMD EPYC), summing to 83 s.", "r²SCAN+rVV10 relaxation in a fixed cell, 5 runs (cell with vacuum): from 18 s (30 atoms, 9 k-points, 4 steps) to 87 s (40 atoms, 36 k-points, 5 steps) on 16 vCPUs (AMD EPYC), summing to 3.6 min.", "r²SCAN+rVV10 single point with band energies, 2 runs (40 atoms, bands at 20 k-points, cell with vacuum): 35 s (9 k-points) and 1.8 min (64 k-points) on 16 vCPUs (AMD EPYC).", "r²SCAN+rVV10 single point with band energies, 2 runs (10 atoms, bands at 1 k-point): 6 s (3×3×3 k-mesh) and 8 s (36 k-points) on 4 vCPUs (AMD EPYC).", "HSE06 single point, 3 runs: from 12 s (10 atoms, 36 k-points) to 82 s (30 atoms, 9 k-points, cell with vacuum) on 16 vCPUs (AMD EPYC), summing to 1.9 min.", "Together these used 14 vCPU-hours.", "These runs were for 7 cuts of its faces together."]}}